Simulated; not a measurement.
{"material": "amorphous SiO₂/largely crystalline HfO₂ with an oxide layer of 50% La and 50% Pm", "family": "dipole layers between amorphous silica and largely crystalline hafnia", "design": {"dopant": "La", "codopant": "Pm", "share": 50}, "added_cations_1e14_per_cm2": {"La": 3.63, "Pm": 3.63}, "method": "Learned potentials made this structure. NEP89 quenched the two films, and PET-MAD relaxed them, and then, with every mass set to 25 u, melted the middle of the stack at 5000 K, held it at 3200 K for 4.5 ps, cooled it to 1400 K in 9 ps and then to 100 K, and relaxed it. r²SCAN in our DFT code at 500 eV (PAW, Γ point, dipole correction) then relaxed it for up to 12 steps, towards 0.12 eV/Å. Atoms tagged 0 stayed where the potentials put them, and those tagged 2 moved as one body. The undoped stacks' and crystalline oxides' values were calculated beforehand in our DFT code, with the same PAW files. A threshold shift is the vacuum step of a blank, which is the same stack with a layer of HfO₂, less this stack's. The learned potential is poor for open 4f shells, so it melted La in place of Pm, and only the DFT relaxation tells the two apart. There Pm is trivalent, with its 4f electrons held in the core, so their levels are left out of the gap.", "check_against_measurements": "This method missed its check: for six elements, differences between mean shifts were 0.32 V off, where 0.25 was allowed and predicting no change gives 0.44. That supports a large change's direction, and not its size. The other quantities are unchecked. No measured shift was compared for Pm.", "limits": "There is no silicon channel, gate metal or fixed charge, and the layer was put at the interface by hand. The potentials have no explicit long-range electrostatics. PET-MAD's energies favour large dipoles more than r²SCAN's do, so it probably exaggerates differences between layers. The slab's free faces can set its gap. The melt's height is fixed by an assumed volume for each oxide, which the added thickness mostly repeats.", "note": "This is one small glass. Its step scatters from glass to glass by 0.6 to 1.2 V, depending on the layer, so only the mean of many is a prediction. A state's shares are as our DFT code divides it among the atoms, and another division would give other shares.", "caution": "Some of these results are doubtful; see the notes after them.", "zero_of_the_shifts": "The blank only adds HfO₂ to HfO₂, which should shift nothing, yet its vacuum step lies 0.26 ± 0.05 V from that of the stack with no layer, for an unknown cause. So the zero of these shifts is unsure by about that much, and those from the blank were mostly more negative than the measured ones.", "threshold_shift_of_all_cells_V": {"mean": -0.675, "standard_error": 0.064, "cells": 128, "mean_from_the_stack_with_no_layer": -0.411}, "r2SCAN": {"vacuum_step_hafnia_less_silica_eV": -1.149, "slab_gap_eV": 4.162, "highest_filled_state_shares": {"Si": 0.0, "O": 0.94, "Hf": 0.01, "La": 0.03, "Pm": 0.02}, "lowest_empty_state_shares": {"Si": 0.01, "O": 0.45, "Hf": 0.28, "La": 0.25, "Pm": 0.01}, "threshold_shift_V": -0.092, "largest_force_left_eV_per_angstrom": 0.12, "dopants": {"La": {"effective_coordination_number": 5.07, "oxygen_bond_angstrom": 2.411, "share_of_its_oxygens_on_Si": 0.22, "share_of_its_oxygens_on_Hf": 0.67}, "Pm": {"effective_coordination_number": 5.97, "oxygen_bond_angstrom": 2.384, "share_of_its_oxygens_on_Si": 0.37, "share_of_its_oxygens_on_Hf": 0.47}}, "Si_O_Si_bridges": 44, "oxygens_on_one_Si": 8, "O_O_bonds": 0}, "structure_from_the_learned_potentials": {"cell_angstrom": [10.5, 10.5, 29.0], "elements": "Si Si O O O O Si Si O Si Si Si O O Si O O O O O Si Si Si O Si Si O O Si Si O Si O O O O O Si Si O O O O O O O O O O O Si O Si O O O Si O O O Si O O O O O O O O Si Si O O O O O Hf Hf Hf O O O Hf O O O O O Hf O Hf O Hf O O O O Hf O O Hf O Hf Hf Hf O O Hf Hf O Hf O O O O O Hf O O O O O Hf Hf Hf O Hf O Hf O O O O O O Hf O O O O O Hf O Hf La O La La O O O La O O O Pm Pm O Pm O O O Pm O", "tags": "11101110100010000010101010011111000100001110011001001010010111100110010111211111121212222121212112221222111211222212111221212112221111222222112111111111111111111111", "positions_angstrom": [[3.905, 0.225, 12.186], [8.168, 1.059, 8.984], [1.794, 5.694, 9.286], [2.651, 1.291, 7.0], [3.197, 6.62, 12.422], [8.153, 0.599, 12.072], [4.279, 6.539, 11.236], [8.625, 1.405, 5.89], [9.578, 7.176, 14.116], [2.862, 2.906, 6.93], [1.826, 6.92, 8.283], [10.411, 3.842, 5.841], [5.797, 6.411, 11.836], [6.499, 3.457, 7.164], [7.624, 4.631, 7.208], [4.256, 3.054, 6.009], [7.015, 5.874, 6.384], [8.949, 10.359, 5.468], [7.304, 8.695, 12.547], [7.37, 8.236, 5.342], [9.57, 0.087, 11.398], [3.783, 0.12, 7.037], [2.706, 4.452, 9.712], [3.461, 9.398, 6.006], [8.139, 8.104, 11.276], [7.291, 8.768, 8.548], [8.755, 1.414, 7.534], [9.463, 8.984, 11.103], [0.288, 3.894, 11.694], [7.983, 3.892, 10.071], [0.11, 5.35, 12.524], [6.482, 5.11, 12.58], [2.096, 7.242, 5.137], [6.136, 8.044, 7.658], [7.091, 1.838, 5.404], [0.853, 9.692, 15.481], [9.135, 4.276, 6.753], [0.604, 6.722, 5.624], [6.324, 7.329, 6.195], [3.176, 3.6, 8.389], [3.421, 1.736, 12.469], [0.298, 0.281, 12.366], [7.517, 2.41, 9.594], [7.843, 4.937, 8.772], [9.776, 2.42, 5.259], [7.29, 8.003, 9.932], [1.803, 8.305, 9.176], [1.421, 3.504, 6.424], [3.222, 7.095, 7.46], [9.529, 3.802, 10.665], [3.409, 7.758, 5.982], [8.639, 8.682, 7.589], [9.243, 6.117, 12.932], [4.869, 7.239, 5.473], [4.179, 7.772, 10.173], [10.0, 7.893, 5.359], [8.78, 8.806, 5.941], [3.065, 9.988, 10.979], [7.026, 10.352, 8.796], [7.03, 4.218, 11.337], [6.905, 10.307, 12.723], [5.39, 4.533, 13.595], [6.776, 0.107, 14.277], [5.224, 0.85, 6.813], [3.758, 9.966, 8.498], [1.729, 3.791, 10.868], [4.004, 5.046, 10.503], [0.204, 5.249, 5.004], [0.657, 6.54, 7.242], [3.207, 9.012, 9.695], [5.748, 2.313, 6.292], [9.476, 0.721, 9.894], [6.234, 0.678, 18.248], [6.199, 2.401, 20.302], [7.937, 2.407, 23.991], [8.304, 2.344, 16.685], [7.604, 5.981, 18.742], [4.772, 3.985, 19.727], [4.792, 7.554, 19.789], [3.412, 0.706, 16.856], [7.86, 9.175, 16.487], [2.688, 5.911, 23.984], [10.314, 7.502, 19.882], [10.379, 2.41, 23.934], [5.967, 7.612, 15.046], [7.939, 5.905, 23.986], [2.681, 9.41, 23.988], [10.333, 7.662, 21.977], [9.084, 7.658, 23.563], [0.877, 7.234, 18.207], [6.497, 9.406, 22.463], [1.028, 0.887, 18.147], [9.085, 0.656, 23.566], [1.052, 5.805, 20.356], [7.61, 4.153, 22.174], [6.134, 7.615, 18.231], [8.621, 7.886, 18.938], [3.831, 0.658, 23.564], [5.083, 0.657, 21.979], [7.612, 0.654, 22.178], [2.442, 2.447, 17.193], [5.084, 7.656, 21.977], [3.831, 7.659, 23.561], [3.834, 4.159, 23.565], [10.466, 0.81, 19.829], [3.001, 2.929, 15.346], [9.002, 2.357, 19.888], [1.248, 5.911, 22.458], [7.334, 9.361, 18.516], [3.716, 5.72, 20.139], [6.497, 5.905, 22.462], [7.611, 7.658, 22.176], [5.083, 4.157, 21.98], [10.335, 0.658, 21.978], [3.859, 9.451, 19.544], [10.38, 5.91, 23.931], [7.853, 7.565, 15.333], [8.915, 0.122, 18.643], [3.762, 2.222, 19.359], [2.361, 7.662, 22.169], [2.362, 0.661, 22.172], [6.333, 9.392, 20.31], [6.496, 2.404, 22.464], [7.509, 2.51, 18.524], [1.245, 9.411, 22.458], [8.758, 4.264, 18.321], [4.901, 0.652, 19.839], [10.375, 9.411, 23.933], [1.248, 2.41, 22.46], [2.686, 2.41, 23.989], [8.053, 6.156, 16.646], [3.412, 8.32, 15.791], [9.062, 5.822, 20.166], [0.876, 4.194, 18.124], [5.122, 9.406, 23.931], [9.084, 4.155, 23.561], [5.128, 2.406, 23.937], [5.13, 5.91, 23.937], [7.933, 9.407, 23.996], [2.362, 4.16, 22.174], [3.54, 7.181, 18.146], [10.178, 4.069, 19.865], [10.334, 4.156, 21.975], [2.246, 5.719, 18.689], [5.006, 9.963, 15.526], [6.26, 6.003, 20.294], [1.921, 7.877, 14.066], [9.618, 0.432, 16.344], [0.706, 9.379, 20.228], [8.669, 6.62, 11.524], [7.873, 5.384, 13.541], [9.777, 4.155, 16.258], [0.59, 2.323, 16.036], [6.26, 4.188, 18.363], [5.511, 0.068, 11.919], [1.597, 1.15, 14.015], [4.466, 6.185, 16.095], [3.507, 4.3, 17.892], [2.208, 9.266, 17.653], [3.487, 9.92, 13.571], [2.519, 5.829, 15.004], [0.551, 2.983, 12.978], [3.134, 4.139, 13.352], [1.0, 2.491, 20.387]]}, "structure_after_r2SCAN": {"cell_angstrom": [10.5, 10.5, 29.0], "elements": "Si Si O O O O Si Si O Si Si Si O O Si O O O O O Si Si Si O Si Si O O Si Si O Si O O O O O Si Si O O O O O O O O O O O Si O Si O O O Si O O O Si O O O O O O O O Si Si O O O O O Hf Hf Hf O O O Hf O O O O O Hf O Hf O Hf O O O O Hf O O Hf O Hf Hf Hf O O Hf Hf O Hf O O O O O Hf O O O O O Hf Hf Hf O Hf O Hf O O O O O O Hf O O O O O Hf O Hf La O La La O O O La O O O Pm Pm O Pm O O O Pm O", "tags": "11101110100010000010101010011111000100001110011001001010010111100110010111211111121212222121212112221222111211222212111221212112221111222222112111111111111111111111", "positions_angstrom": [[3.826, 0.101, 12.187], [8.166, 1.043, 8.974], [1.793, 5.695, 9.292], [2.651, 1.291, 7.0], [3.09, 6.446, 12.299], [8.035, 0.459, 11.961], [4.235, 6.464, 11.183], [8.625, 1.405, 5.89], [9.462, 7.025, 14.026], [2.862, 2.906, 6.93], [1.826, 6.92, 8.283], [10.411, 3.842, 5.841], [5.74, 6.333, 11.816], [6.499, 3.457, 7.164], [7.624, 4.631, 7.208], [4.256, 3.054, 6.009], [7.015, 5.874, 6.384], [8.949, 10.359, 5.468], [7.311, 8.538, 12.54], [7.37, 8.236, 5.342], [9.493, -0.017, 11.346], [3.783, 0.12, 7.037], [2.705, 4.446, 9.695], [3.461, 9.398, 6.006], [8.113, 7.992, 11.226], [7.291, 8.768, 8.548], [8.755, 1.414, 7.534], [9.416, 8.888, 10.998], [0.286, 3.762, 11.654], [7.978, 3.852, 10.033], [0.033, 5.19, 12.507], [6.348, 4.978, 12.5], [2.096, 7.242, 5.137], [6.136, 8.044, 7.658], [7.091, 1.838, 5.404], [0.712, 9.323, 15.27], [9.135, 4.276, 6.753], [0.604, 6.722, 5.624], [6.324, 7.329, 6.195], [3.176, 3.6, 8.389], [3.356, 1.602, 12.512], [0.158, 0.15, 12.382], [7.492, 2.385, 9.552], [7.843, 4.937, 8.772], [9.776, 2.42, 5.259], [7.22, 7.969, 9.912], [1.78, 8.307, 9.153], [1.421, 3.504, 6.424], [3.222, 7.095, 7.46], [9.526, 3.702, 10.622], [3.409, 7.758, 5.982], [8.639, 8.682, 7.589], [9.171, 5.981, 12.834], [4.869, 7.239, 5.473], [4.149, 7.742, 10.166], [10.0, 7.893, 5.359], [8.78, 8.806, 5.941], [3.007, 9.964, 10.932], [7.026, 10.352, 8.796], [6.998, 4.14, 11.282], [6.866, 10.143, 12.724], [5.268, 4.32, 13.47], [6.815, -0.073, 14.283], [5.224, 0.85, 6.813], [3.758, 9.966, 8.498], [1.751, 3.764, 10.856], [4.054, 5.004, 10.392], [0.204, 5.249, 5.004], [0.657, 6.54, 7.242], [3.195, 8.988, 9.667], [5.748, 2.313, 6.292], [9.473, 0.686, 9.875], [5.826, 0.11, 17.881], [5.822, 1.835, 19.961], [7.533, 1.839, 23.651], [7.956, 1.794, 16.371], [7.242, 5.411, 18.434], [4.426, 3.512, 19.402], [4.41, 7.06, 19.479], [3.092, 0.285, 16.621], [7.528, 8.651, 16.246], [2.283, 5.344, 23.645], [9.952, 6.962, 19.535], [9.975, 1.842, 23.594], [5.7, 7.236, 14.731], [7.535, 5.338, 23.646], [2.276, 8.843, 23.648], [9.929, 7.095, 21.637], [8.68, 7.091, 23.224], [0.518, 6.762, 17.858], [6.093, 8.839, 22.124], [0.67, 0.338, 17.854], [8.68, 0.088, 23.226], [0.679, 5.264, 20.003], [7.206, 3.586, 21.834], [5.744, 7.059, 17.903], [8.229, 7.345, 18.672], [3.427, 0.09, 23.224], [4.679, 0.089, 21.639], [7.208, 0.087, 21.838], [2.109, 2.019, 17.017], [4.68, 7.088, 21.637], [3.427, 7.092, 23.221], [3.429, 3.591, 23.226], [10.082, 0.254, 19.494], [2.69, 2.599, 15.205], [8.633, 1.826, 19.585], [0.843, 5.344, 22.118], [6.987, 8.822, 18.222], [3.324, 5.233, 19.838], [6.093, 5.338, 22.123], [7.207, 7.09, 21.836], [4.679, 3.59, 21.641], [9.93, 0.09, 21.638], [3.446, 8.958, 19.236], [9.976, 5.343, 23.591], [7.561, 7.066, 15.069], [8.504, -0.367, 18.326], [3.374, 1.734, 19.047], [1.957, 7.095, 21.83], [1.958, 0.094, 21.832], [5.915, 8.832, 19.979], [6.092, 1.836, 22.124], [7.168, 1.948, 18.205], [0.84, 8.844, 22.119], [8.408, 3.703, 17.999], [4.503, 0.144, 19.489], [9.971, 8.844, 23.593], [0.844, 1.843, 22.121], [2.282, 1.843, 23.65], [7.665, 5.625, 16.359], [3.27, 8.036, 15.668], [8.7, 5.262, 19.833], [0.565, 3.649, 17.791], [4.718, 8.839, 23.591], [8.68, 3.588, 23.221], [4.724, 1.839, 23.598], [4.726, 5.343, 23.597], [7.528, 8.84, 23.656], [1.958, 3.592, 21.834], [3.148, 6.735, 17.872], [9.832, 3.52, 19.521], [9.93, 3.589, 21.636], [1.892, 5.237, 18.351], [4.856, 9.685, 15.414], [5.856, 5.422, 19.958], [1.772, 7.583, 13.917], [9.266, -0.12, 15.944], [0.32, 8.826, 19.901], [8.654, 6.498, 11.414], [7.756, 5.295, 13.444], [9.383, 3.567, 15.91], [0.264, 1.789, 15.739], [5.927, 3.637, 18.045], [5.432, -0.114, 11.993], [1.525, 0.876, 13.97], [4.272, 5.973, 15.958], [3.212, 3.841, 17.638], [1.892, 8.836, 17.37], [3.323, 9.743, 13.505], [2.414, 5.522, 14.835], [0.601, 2.833, 12.907], [3.015, 3.869, 13.306], [0.622, 1.933, 20.052]]}, "notes_on_the_results": {"known_limit": "Where our DFT code holds a lanthanide's 4f shell in the core, it uses pslibrary's PAW files with an added f projector. That projector was set by agreement with VASP, so a repeat in VASP isn't wholly independent. "}, "run_times": ["melt and quench of 2 cells with the learned potential PET-MAD, 64 runs (164 atoms): 2,078 to 4,706 s each on 4 vCPUs (AMD EPYC, Intel Xeon).", "r²SCAN relaxation in our DFT code, 128 runs (164 atoms): 149 to 1,070 s each on 16 vCPUs (AMD EPYC, Intel Xeon).", "HSE06 single point in our DFT code, 4 runs (164 atoms): 526 to 915 s each on 16 vCPUs (AMD EPYC, Intel Xeon)."]}